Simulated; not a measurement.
{"fragment": "CH3C(CH2)NCCHN", "formula": "C5H6N2", "face": "CoAl(110)", "about": "Part of a network of reactions for the thermal atomic layer deposition of CoAl on itself. The slab was cut from the crystal at rev-vdW-DF2's lattice (a = 2.839 Å), and is 6.2 Å thick, with its lowest 50% of atoms held and Al and Co outermost. It's the face that NiAl and RhAl have lowest in rev-vdW-DF2, and its surface energy is 5% above that of CoAl's own lowest, (210), at the middle of the film's range of chemical potentials. In rev-vdW-DF2's tests of this slab with Cl, CO and an adatom, a finer k-mesh than the energies' moved an energy of adsorption by up to 0.02 eV (0.8%), a wider cell (where the site was the same) by 0.006 eV (0.3%), and more held layers by 0.04 eV (1.9%), where the percentages are of those energies' mean size. The clean slab has no moment in rev-vdW-DF2, but r²SCAN+rVV10 has a magnetic state that is 41 meV an atom lower, which isn't used.", "method": "Plane-wave PAW DFT. rev-vdW-DF2 made the structures and vibrations, from starts that learned potentials proposed, and r²SCAN+rVV10, optB88-vdW and RPBE are single points on those structures. optB88-vdW is close kin to rev-vdW-DF2, so their agreement shows little, and RPBE has no dispersion, so it binds large fragments too weakly. A star marks what is adsorbed. Each fragment is alone in its cell on a clean face, where a film that grows is crowded and rough. Energies are electronic, with no zero-point energy unless they say so. The slab is Al32Co32, with its lowest 32 atoms held, in a cell of 0.91 nm² by 22.5 Å, with a dipole correction. Its k-mesh is 2×2 shifted for structures and 3×3 shifted for energies, which are extrapolated from a Gaussian smearing of 0.2 eV. Each energy had a search for lower electronic states. rev-vdW-DF2's also tested for a magnet, and the other methods have spin only where it found one. Free molecules and solids were relaxed in rev-vdW-DF2 too, in cells and meshes of their own, and each method has one cutoff for them and the slab. Atoms count as bonded within 1.22 times the sum of their covalent radii plus 0.1 Å, and hollows of different stacking aren't told apart. Wavenumbers are with the slab held still, so by the reduced mass the stretch of a bond to one of its atoms is too low, by up to about half where that atom is much the lighter.", "search": "The learned potential PET-MAD relaxed 112 starts, which were made by docking it at random sites. It then tried 96 changes to the lowest. Another learned potential relaxed 144 more starts. DFT relaxed 4 of the proposed structures.", "known_errors": ["Against 9 binding energies of H, O and small molecules on Ru, Rh and Ir, derived from measurements, the mean absolute error was 0.33 eV (29% of the mean size) in rev-vdW-DF2, 0.49 (43%) in r²SCAN+rVV10, 0.33 (29%) in optB88-vdW and 0.29 (25%) in RPBE. In rev-vdW-DF2, all of them were too strong. RPBE's error is mostly that of NH₃ and two alkanes, which it binds too weakly or not at all. In rev-vdW-DF2, 7 differences between them of over 0.2 eV (0.61 on average) were 25% off, and 100% had the right sign. So rev-vdW-DF2 missed our pass mark (0.2 eV and 25%, with differences under 50% off and 85% right in sign). Trends between faces are barely tested. No measured case had a halogen, a precursor or a large ligand, or was on Mo or a compound.", "A random 75 early fragments were searched again, about three times as hard and from another seed. In rev-vdW-DF2 that found a state over 0.1 eV lower (3% of a mean formation energy) in 6 of them, by at most 0.8 eV. The larger ones among them had had about 50 to 65 starts on PET-MAD, where later ones have 112."], "first_starts_that_became_something_else_on_PET-MAD": {"CH3C(CH2)NCCN* + H*": 5, "cyclo[C(CH2)(CH3)NCCHN]*": 2, "CH3C(CH2)NC* + HCN*": 1, "cyclo[C(CH3)CH2NCHCN]*": 1, "others": 1}, "formation_energy_eV": {"reaction": "5 CH4(g) + 2 NH3(g) → CH3C(CH2)NCCHN* + 10 H2(g)", "rev-vdW-DF2": 5.09, "r²SCAN+rVV10": 5.65, "optB88-vdW": 5.12, "RPBE": 7.82, "range": "2.73 eV, 46% of their mean size (0.56 eV without RPBE)", "signs": "agree"}, "in_rev-vdW-DF2": {"bonded": "C to 1 Al and 2 Co; H to 1 Co; C to 1 Co (×2); N to 1 Al; C to 2 Al and 1 Co; N to 1 Al and 2 Co", "bonds_to_the_slab_Å": {"C1–Co(s)": [2.1, 2.12], "C1–Al(s)": [2.35], "H3–Co(s)": [1.71], "C4–Co(s)": [2.1], "N9–Al(s)": [1.94], "C10–Al(s)": [1.99, 2.49], "C10–Co(s)": [2.16], "C11–Co(s)": [2.05], "N13–Al(s)": [1.87], "N13–Co(s)": [1.93, 2.02]}, "own_bonds_Å": {"C1–H3": 1.18, "C1–C4": 1.46, "C4–C5": 1.51, "C4–N9": 1.4, "N9–C10": 1.41, "C10–C11": 1.41, "C11–N13": 1.38}, "bader_charge_e": -2.64, "bader_charges_e": {"C1": -0.46, "C4": 0.31, "C5": 0.03, "N9": -1.28, "C10": -0.31, "C11": 0.33, "N13": -1.39}, "work_function_eV": {"clean": 5.0, "with_it": 4.34}, "d_band_centre_of_the_bonded_atoms_when_clean_eV": -0.72, "largest_move_of_a_slab_atom_Å": 0.23, "poses_and_their_eV_above_it_on_the_structures_mesh": [["C to 1 Al and 2 Co; H to 1 Co; C to 1 Co (×2); N to 1 Al; C to 2 Al and 1 Co; N to 1 Al and 2 Co", 0.0], ["C to 1 Al and 1 Co; H to 1 Co; N to 1 Al; C to 1 Al and 2 Co; C to 1 Co; N to 2 Al and 1 Co", 0.18]], "structure_Å": "C1 0.00 0.00 1.50; H2 0.78 -0.48 2.12; H3 0.19 1.17 1.57; C4 -1.35 -0.34 1.92; C5 -1.58 -1.37 3.00; H6 -0.81 -2.15 2.97; H7 -1.55 -0.87 3.98; H8 -2.56 -1.85 2.88; N9 -2.32 0.66 1.75; C10 -3.63 0.22 1.48; C11 -4.82 0.89 1.84; H12 -4.89 1.67 2.60; N13 -5.94 0.53 1.11; Al(s) 1.35 -1.02 -0.13; Co(s) 0.37 1.31 -0.13; Co(s) -1.04 -0.92 -0.07; Al(s) -2.09 1.51 0.02; Al(s) -3.59 -1.12 0.00; Co(s) -4.55 1.30 -0.15; Al(s) -7.10 1.51 0.03; Co(s) -6.08 -0.92 -0.16"}, "run_times": ["a search for a fragment's poses with the learned potential PET-MAD (77 atoms): 721 s on 16 vCPUs (Intel Xeon).", "relaxations with a learned potential, and not DFT (77 atoms): 27 s on one shared H100.", "rev-vdW-DF2 relaxation of a slab, 5 runs (64 to 77 atoms): 17 to 309 s each on 16 vCPUs (AMD EPYC, Intel Xeon).", "rev-vdW-DF2 single point on a slab, with a search for lower electronic states, 3 runs (64 to 77 atoms): 11 to 1,363 s each on 16 vCPUs (AMD EPYC, Intel Xeon).", "r²SCAN+rVV10 single point on a slab, with a search for lower electronic states, 2 runs (64 to 77 atoms): 62 to 94 s each on 16 vCPUs (AMD EPYC).", "optB88-vdW single point on a slab, with a search for lower electronic states, 2 runs (64 to 77 atoms): 23 to 27 s each on 16 vCPUs (AMD EPYC).", "RPBE single point on a slab, with a search for lower electronic states, 2 runs (64 to 77 atoms): 15 to 26 s each on 16 vCPUs (AMD EPYC).", "rev-vdW-DF2 force constants of an adsorbate by finite differences in the DFT code, 3 runs (77 atoms): 226 to 454 s each on 16 vCPUs (AMD EPYC, Intel Xeon)."]}